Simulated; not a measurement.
{"formula": "ScCoGe", "space_group": "Pnma", "property": "magnetic moments under pressure", "method": {"name": "r²SCAN, from cells of slightly less and more volume with the shape and atoms relaxed, at 0 K", "program": "dft", "known_error": "In our tests of r²SCAN on three strongly magnetic metals, the net moment's fall with pressure was within 12% of the measured one in two of them, but three times too small in YFe₂, and in 29 crystals whose d ln m/d ln V was 1 or more, another meta-GGA found no magnetic order in half, and typically differed by a factor of two in the rest."}, "notes": ["The remaining notes are on the crystal's structure and ground state.", "r²SCAN can give a metal moments that are too large, or that the real one lacks, and can choose the wrong order."], "caution": "The crystal's structure or ground state is in some doubt; see the notes after the results.", "values": {"log_moment_slope_with_log_volume": 3.93, "hydrostatic_bulk_modulus_GPa": 115}, "structure": {"cell": {"a": 6.534, "b": 4.069, "c": 6.952}, "sites": [["Sc", "4c", 0.0096, 0.25, 0.2036], ["Co", "4c", 0.3468, 0.25, 0.9401], ["Ge", "4c", 0.2134, 0.25, 0.608]], "relaxed_in": "r²SCAN", "starting_structure": "a calculated one from the Materials Project"}, "ground_state": {"method": "r²SCAN", "program": "dft", "energy_above_hull_meV_per_atom": 0, "magnetic_order": "antiferromagnetic"}, "notes_on_the_results": {"notes": ["With 2% less and more volume (steps of 0.02 in ln V), and the shape and atoms relaxed, in the same magnetic order, the pressure changes by +2.41 and −2.20 GPa, which is a bulk modulus of 115 GPa. Each 1% of volume changes a by 0.42%, b by 0.29% and c by 0.29%.", "The integral of the spin density's size, which is 0.42 μB per atom, changes by −8.17% when squeezed and by +7.55% when stretched, so d ln m/d ln V is 3.93.", "The remaining notes are on the crystal's structure and ground state.", "Learned potentials relaxed some other structures of this formula and put them higher, and DFT didn't calculate them, so one may still be lower.", "In its magnetic order, a distortion strains the crystal by up to 0.4% and shifts atoms by up to 0.01 Å, which is averaged out in the structure that is given."]}, "run_times": {"this_property": ["r²SCAN relaxation in a fixed cell, 7 runs (24 atoms, 240 k-points, spin-polarised): from 1.8 min (2 steps) to 3.4 min (4 steps) on 16 vCPUs (AMD EPYC), summing to 17 min."]}}